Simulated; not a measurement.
{"material": "TaIr on 6H-SiC(0001)", "family": "contacts to silicon carbide", "design": {"semiconductor": "6H-SiC", "face": "(0001)", "contact": "TaIr"}, "name": "TaIr on 6H-SiC(0001)", "semiconductor": "6H-SiC", "semiconductor_face": "(0001)", "contact": "TaIr", "contact_structure": "relaxed from COD 1523600", "contact_space_group": "Pmma", "spin": "none, so any magnetic order is left out", "terminating_element": null, "segregated_element": null, "method": "Periodic cells of alternating semiconductor and contact, each with two interfaces and its own orientation of the contact, which takes the strain. The learned potential PET-MAD chose each cell's endings and arrangement. Our DFT code then relaxed all but the semiconductor's middle in r²SCAN (with that build's own PAW datasets, at 570 eV). That build's own runs of the bulk crystals set its energies and levels against tables of the crystals' lattices, energies of formation and HSE06 band edges. Those tables and the comparison with measurements were made beforehand, with older builds of our DFT code. The potential searched the cell twice, on slabs with 6 and with 12 Å of the contact, and the first structure was kept unless the second was over 0.02 J/m² lower by that potential. A barrier joins r²SCAN's Fermi level to the bulk's HSE06 band edges through the electrostatic potential in that middle, with spin–orbit coupling in the valence edge. It is the named face's, and the interface energy is the mean of that face's and the opposite one's. The interface energy is against the bulk semiconductor and the strained contact, whose strain energy is the learned potential's, at the chemical potentials given, which are in the middle of any range that is left free, and against the pure element for any added atoms. That with no reservoir has each cell at the potentials that favour it least, of those that the two crystals allow. A relaxation has settled once its forces are under 0.12 eV/Å and the next step promises under 0.03 eV, or once they are under 0.35 eV/Å and two steps have gained under 0.03 eV.", "check_against_measurements": {"summary": "This method failed its comparison with measurements on such contacts. Against 8 published barriers of cleanly laid or reacted contacts on bare 6H-SiC, it was 0.39 eV off (root mean square), and 0.18 eV too high on average. Seven more, on oxygen-covered 3C-SiC, were 0.71 eV too low. Over all 15, the difference between two contacts was 0.51 eV off, which is worse than the 0.41 eV of predicting none, and had the right sign in only 12 of 23 pairs that differ by 0.2 eV or more. Most compounds, and interface energies, are unchecked. The calculated gaps are 0.11 to 0.14 eV under the measured ones in Hara's thesis (Kyoto University). So these values are this method's, and aren't known to be a real contact's.", "properties": {}}, "notes": ["with one cell, the barrier is that of the arrangement found, and another search could give a different one", "on this polar face the barrier is rough, as the potential's slope in the semiconductor's middle is followed in a straight line to the face", "every interface is clean and at 0 K; the search lets the outer 3 to 4 Å of each crystal mix, which for a reactive metal can take up most or all of the contact, as that may be only 11 Å thick", "the search is short and can miss the lowest arrangement, and the barriers have no image lowering or band bending", "the k-mesh is shifted to leave out the zone's centre, so states at a band's very edge aren't sampled; a negative barrier means that the Fermi level lies in the band, and its size is rough", "VASP supplied the band edges' small steps from the k-mesh to the true extrema, and the spin–orbit shift", "the search could add or remove outer atoms, so the element that meets the contact needn't be the one that usually ends this face"], "electron_barrier_eV": 0.83, "hole_barrier_eV": 2.08, "hse06_band_gap_eV": 2.91, "interface_energy_J_per_m2": 0.13, "interface_energy_with_no_reservoir_J_per_m2": 0.81, "values_are": "means over the cells", "cells_without_a_result": 0, "barrier_standard_error_eV": 0.27, "barrier_standard_error_is": "from the 0.27 eV by which such a contact's cells usually scatter", "chemical_potentials_against_the_elements_eV": {"Si": -0.36, "C": -0.36, "Ta": -0.64, "Ir": -0.64}, "cells": [{"contact_face": "(100)", "contact_strains_percent": [-4.4, -6.9], "area_angstrom2": 24.6, "formula": "C24Ir22Si28Ta21", "electron_barrier_eV": 0.83, "hole_barrier_eV": 2.08, "interface_energy_J_per_m2": 0.13, "rough_electron_barrier_at_the_opposite_face_eV": 1.05, "k_mesh": [6, 6, 1], "largest_force_eV_per_angstrom": 0.075, "relaxation_settled": true, "thickest_mixed_layer_angstrom": 1.3, "contact_atoms": 43, "contact_atoms_over_3.6_angstrom_from_the_semiconductors": 32, "structure_from_the_learned_potential": {"lattice_angstrom": [[-0.0, 5.329, 0.0], [-4.615, -2.664, 0.0], [-3.258, -2.281, 49.469]], "species": ["Ir", "Ir", "Ta", "Ta", "Si", "Ta", "Ir", "Ir", "Si", "Si", "Si", "C", "C", "C", "Si", "Si", "Si", "C", "C", "C", "Si", "Si", "Si", "C", "C", "C", "Si", "Si", "Si", "C", "C", "C", "Si", "Si", "Si", "C", "C", "C", "Si", "Si", "Si", "C", "C", "C", "Si", "Si", "Si", "C", "C", "C", "Si", "Si", "Si", "C", "C", "C", "Si", "Si", "Si", "Ta", "Ir", "Ir", "Ta", "Ir", "Ta", "Ir", "Ta", "Ta", "Ta", "Ir", "Ir", "Ta", "Ta", "Ir", "Ir", "Ir", "Ir", "Ta", "Ta", "Ir", "Ir", "Ta", "Ta", "Ta", "Ta", "Ir", "Ir", "Ir", "Ir", "Ta", "Ta", "Ta", "Ta", "Ir", "Ir"], "cartesian_positions_angstrom": [[-4.046, -0.553, -14.737], [-1.727, 0.787, -14.409], [-1.585, 3.492, -13.806], [-3.927, 2.217, -13.805], [-3.463, -0.224, -12.536], [-1.185, 1.092, -11.855], [-0.31, 3.829, -11.256], [-2.993, 3.145, -11.252], [-4.358, -0.74, -9.761], [-1.832, -0.666, -9.714], [-3.029, 1.409, -9.713], [-4.623, -0.896, -7.878], [-1.561, -0.873, -7.858], [-3.089, 1.761, -7.86], [-1.551, 2.663, -7.274], [-4.627, 2.66, -7.248], [-3.094, -0.004, -7.198], [-3.059, 0.004, -5.33], [0.012, 0.011, -5.346], [-1.528, 2.663, -5.374], [0.008, 1.786, -4.71], [-1.519, 4.433, -4.714], [-3.066, 1.785, -4.714], [-0.0, 1.776, -2.831], [-1.538, 4.441, -2.831], [-3.077, 1.776, -2.831], [-1.538, 0.888, -2.204], [-3.077, -1.776, -2.204], [-0.0, 3.553, -2.204], [-1.538, 0.888, -0.317], [-3.077, -1.776, -0.317], [-0.0, 3.553, -0.317], [-3.077, -0.0, 0.314], [0.0, 0.0, 0.314], [-1.538, 2.664, 0.314], [-3.077, -0.0, 2.206], [0.0, 0.0, 2.206], [-1.538, 2.664, 2.206], [-1.538, 0.888, 2.831], [-3.077, -1.776, 2.831], [-0.0, 3.553, 2.831], [-1.537, 0.845, 4.72], [-3.099, -1.822, 4.719], [-0.011, 3.512, 4.729], [-0.005, 1.733, 5.366], [-1.56, 4.395, 5.336], [-3.075, 1.721, 5.342], [-3.038, 1.778, 7.249], [-1.513, -0.862, 7.226], [-4.574, -0.866, 7.26], [-4.576, 2.66, 7.853], [-1.515, 2.689, 7.851], [-3.029, 0.008, 7.927], [-4.57, 2.614, 9.726], [-1.526, 2.647, 9.72], [-3.04, -0.021, 9.898], [-0.019, 1.719, 10.299], [-3.034, 1.848, 10.51], [-1.404, 4.354, 10.5], [-3.216, -0.172, 12.377], [-3.181, 2.432, 12.971], [-0.921, 3.849, 12.966], [-0.89, 1.185, 12.723], [-4.19, -1.056, 14.893], [-4.22, 1.598, 15.447], [-1.939, 0.284, 14.97], [-1.901, 2.917, 15.484], [-3.022, -0.421, 17.431], [-0.709, 0.907, 17.414], [-3.02, 2.233, 18.052], [-0.715, 3.572, 18.059], [-4.183, 1.571, 20.518], [-1.877, 2.907, 20.509], [-1.865, 0.239, 19.902], [-4.177, -1.089, 19.906], [-3.063, 2.328, 23.023], [-0.756, 3.661, 23.026], [-3.063, -0.329, 22.41], [-0.758, 1.007, 22.414], [-1.889, 0.32, 24.872], [0.419, 1.652, 24.872], [0.382, 4.313, 25.496], [-1.925, 2.979, 25.497], [-2.971, -0.296, 27.371], [-0.665, 1.038, 27.372], [-2.987, 2.357, 28.023], [-0.68, 3.689, 28.024], [-1.84, 0.337, 29.841], [-4.149, -0.995, 29.834], [-4.08, 1.689, 30.524], [-1.778, 3.031, 30.525], [-3.866, -0.873, 32.408], [-1.552, 0.463, 32.419], [-3.822, 1.861, 33.124], [-1.485, 3.142, 33.126]]}, "structure_relaxed_in_r2scan": {"lattice_angstrom": [[0.0, 5.329, 0.0], [-4.615, -2.664, 0.0], [-2.82, -1.968, 49.323]], "species": ["Ir", "Ir", "Ta", "Ta", "Si", "Ta", "Ir", "Ir", "Si", "Si", "Si", "C", "C", "C", "Si", "Si", "Si", "C", "C", "C", "Si", "Si", "Si", "C", "C", "C", "Si", "Si", "Si", "C", "C", "C", "Si", "Si", "Si", "C", "C", "C", "Si", "Si", "Si", "C", "C", "C", "Si", "Si", "Si", "C", "C", "C", "Si", "Si", "Si", "C", "C", "C", "Si", "Si", "Si", "Ta", "Ir", "Ir", "Ta", "Ir", "Ta", "Ir", "Ta", "Ta", "Ta", "Ir", "Ir", "Ta", "Ta", "Ir", "Ir", "Ir", "Ir", "Ta", "Ta", "Ir", "Ir", "Ta", "Ta", "Ta", "Ta", "Ir", "Ir", "Ir", "Ir", "Ta", "Ta", "Ta", "Ta", "Ir", "Ir"], "cartesian_positions_angstrom": [[-4.056, -0.562, -14.709], [-1.741, 0.773, -14.365], [-1.617, 3.475, -13.763], [-3.955, 2.197, -13.762], [-3.425, -0.196, -12.524], [-1.136, 1.121, -11.807], [-0.319, 3.823, -11.266], [-3.001, 3.145, -11.268], [-4.336, -0.726, -9.758], [-1.831, -0.66, -9.722], [-3.028, 1.414, -9.723], [-4.602, -0.878, -7.877], [-1.554, -0.869, -7.863], [-3.071, 1.757, -7.863], [-1.536, 2.668, -7.271], [-4.612, 2.669, -7.27], [-3.079, 0.001, -7.184], [-3.076, 0.001, -5.315], [0.004, 0.003, -5.361], [-1.535, 2.668, -5.361], [-0.003, 1.776, -4.72], [-1.531, 4.44, -4.721], [-3.075, 1.784, -4.721], [0.0, 1.776, -2.831], [-1.538, 4.441, -2.831], [-3.077, 1.776, -2.831], [-1.538, 0.888, -2.204], [-3.077, -1.776, -2.204], [0.0, 3.553, -2.204], [-1.538, 0.888, -0.317], [-3.077, -1.776, -0.317], [0.0, 3.553, -0.317], [-3.077, 0.0, 0.314], [0.0, 0.0, 0.314], [-1.538, 2.664, 0.314], [-3.077, 0.0, 2.206], [0.0, 0.0, 2.206], [-1.538, 2.664, 2.206], [-1.538, 0.888, 2.831], [-3.077, -1.776, 2.831], [0.0, 3.553, 2.831], [-1.533, 0.868, 4.72], [-3.077, -1.802, 4.722], [-0.003, 3.531, 4.722], [0.008, 1.754, 5.355], [-1.545, 4.42, 5.346], [-3.074, 1.741, 5.344], [-3.072, 1.717, 7.233], [-1.549, -0.925, 7.234], [-4.602, -0.928, 7.255], [-4.611, 2.599, 7.843], [-1.548, 2.625, 7.844], [-3.064, -0.042, 7.926], [-4.59, 2.566, 9.7], [-1.549, 2.619, 9.701], [-3.054, -0.061, 9.923], [-0.065, 1.667, 10.276], [-3.05, 1.852, 10.531], [-1.393, 4.31, 10.506], [-3.244, -0.244, 12.301], [-3.196, 2.362, 12.973], [-0.95, 3.765, 13.018], [-0.873, 1.071, 12.69], [-4.317, -0.951, 14.866], [-4.415, 1.672, 15.487], [-2.058, 0.37, 14.934], [-2.095, 2.982, 15.558], [-2.912, -0.138, 17.431], [-0.583, 1.166, 17.388], [-2.963, 2.475, 18.059], [-0.652, 3.793, 18.05], [-4.046, 1.817, 20.533], [-1.741, 3.153, 20.541], [-1.818, 0.444, 19.861], [-4.132, -0.888, 19.853], [-3.294, 2.235, 23.051], [-0.987, 3.564, 23.061], [-3.372, -0.468, 22.37], [-1.061, 0.859, 22.379], [-2.144, 0.225, 24.843], [0.169, 1.553, 24.844], [0.075, 4.162, 25.519], [-2.233, 2.83, 25.526], [-2.973, -0.262, 27.351], [-0.662, 1.06, 27.347], [-3.056, 2.34, 28.037], [-0.756, 3.677, 28.029], [-1.913, 0.331, 29.824], [-4.22, -0.995, 29.799], [-4.115, 1.721, 30.506], [-1.812, 3.062, 30.518], [-3.473, -0.564, 32.292], [-1.15, 0.768, 32.323], [-3.384, 2.22, 33.048], [-1.016, 3.444, 33.058]]}}], "notes_on_the_results": {"notes": ["the search could add or remove atoms at the chemical potentials given, as if from a reservoir, and the interface energy includes what that gained; had the two crystals been their only source, with pure elements left over, the same cells would give 0.81 J/m², or less if those elements reacted in turn"]}, "run_times": ["structure search with the learned potential PET-MAD (79 atoms): 583 s on 16 vCPUs (AMD EPYC).", "structure search with the learned potential PET-MAD (95 atoms): 730 s on 16 vCPUs (AMD EPYC).", "r²SCAN relaxation of a contact's cell in our DFT code (95 atoms): 585 s on 16 vCPUs (Intel Xeon).", "r²SCAN single point of a contact's cell in our DFT code (95 atoms): 165 s on 16 vCPUs (AMD EPYC).", "r²SCAN single point of the bulk semiconductor in our DFT code (12 atoms): 9 s on 16 vCPUs (Intel Xeon).", "r²SCAN single points of the bulk references in our DFT code, 4 runs (1 to 12 atoms): 4 to 24 s each on 8 vCPUs (AMD EPYC, Intel Xeon).", "r²SCAN single points of the bulk references in our DFT code, 2 runs (1 to 2 atoms): 3 to 5 s each on 16 vCPUs (AMD EPYC)."]}